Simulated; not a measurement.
{"formula": "Ca3Fe2O5Br2", "space_group": "I4/mmm", "property": "effective masses", "method": {"name": "r²SCAN+U+rVV10 without spin–orbit coupling or phonons, as the bare bands' conductivity masses, averaged over each edge's carriers at 300 K", "program": "The DFT code and BoltzTraP2 26.3.1"}, "notes": ["A carrier's mass is the harmonic mean over directions.", "The distance to the next band is the least at one k-point, among the states within 0.1 eV of the edge.", "The masses are averaged over magnetic domains.", "The moments are held in their order, which a real crystal may have lost at 300 K. Another order, even of nearly the same energy, can halve or double a heavy mass.", "Values are capped at 50 mₑ. A heavier mass is only rough, and the interpolation's noise can make it far too light.", "These masses can depend strongly on the U, and with the same U two codes differed by a quarter in one of our tests. Real carriers in such a crystal may hop as small polarons, which are left out.", "The remaining notes are on the crystal's structure and ground state.", "In our tests on oxides, the gap in r²SCAN with a U missed measured ones by 0.5 eV on average, and was about as often too wide as too narrow.", "r²SCAN+U+rVV10 can choose the wrong magnetic order, or give one to a crystal that really has none."], "caution": "Some of these results are doubtful; see the notes after them.", "values": {"electron_mass_mₑ": 27, "electron_masses_by_direction_mₑ": {"in the ab plane": 19, "along c": "over 50"}, "electron_density_of_states_mass_mₑ": 28, "effective_density_of_conduction_states_at_300_K_per_cm3": 3.7e+21, "distance_to_the_next_conduction_band_of_its_spin_eV": 0.0, "hole_mass_mₑ": 1.1, "hole_masses_by_direction_mₑ": {"in the ab plane": 0.73, "along c": "over 50"}, "hole_density_of_states_mass_mₑ": 4.1, "effective_density_of_valence_states_at_300_K_per_cm3": 2.1e+20, "distance_to_the_next_valence_band_of_its_spin_eV": 0.0}, "structure": {"cell": {"a": 3.867, "c": 24.987}, "sites": [["Ca", "2a", 0, 0, 0], ["Ca", "4e", 0, 0, 0.1412], ["Fe", "4e", 0, 0, 0.4248], ["O", "2b", 0, 0, 0.5], ["O", "8g", 0, 0.5, 0.0849], ["Br", "4e", 0, 0, 0.3037]], "relaxed_in": "r²SCAN+U+rVV10 (U = 2.5 eV on Fe)", "starting_structure": "a calculated one from the Materials Project"}, "ground_state": {"method": "r²SCAN+U+rVV10", "program": "dft", "energy_above_hull_meV_per_atom": 8, "magnetic_order": "antiferromagnetic"}, "notes_on_the_results": {"notes": ["Electrons: 18.8 mₑ in the ab plane and 310 along c, with a harmonic mean of 27.3. Their density-of-states mass, with all bands and valleys, is 28.0 mₑ. At the edge's own wavevector, the next band of its spin lies 0.10 eV higher. Among the states within 0.1 eV of the edge, that vertical distance falls to zero.", "Holes: 0.73 mₑ in the ab plane and 960 along c, with a harmonic mean of 1.10. Their density-of-states mass, with all bands and valleys, is 4.14 mₑ. At the edge's own wavevector, the next band of its spin lies 0.01 eV lower. Among the states within 0.1 eV of the edge, that vertical distance falls to zero.", "The magnetic cell is twice as large as the crystal's primitive cell. That folds the bands, so the next band can be the same one, brought from another wavevector."], "on_the_method": {"known_error": "We have no test on magnets or on bands as narrow as its electrons', whose masses depend strongly on the functional and the U, and whose real carriers often hop as small polarons."}}, "run_times": {"this_property": ["r²SCAN+U+rVV10 single point with band energies, 6 runs (24 atoms, 100 k-points, spin-polarised): from 14 s (bands at 2 k-points) to 3.0 min (bands at 228 k-points) on 16 vCPUs, summing to 8.8 min.", "BoltzTraP2, band interpolation and Boltzmann transport (24 atoms, 18 bands, 479 irreducible k-points): 6 s on 4 vCPUs (AMD EPYC).", "Together these used 2.3 vCPU-hours."]}}